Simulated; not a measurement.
{"reaction": "[TiO(H₂O)₅]²⁺ + C₄H₆O₆ ⇌ [TiO(C₄H₆O₆)(H₂O)₄]²⁺ + H₂O", "what": "Exchange of hydroxide, oxide or water for C₄H₆O₆, to give Ti(IV) with 1 × L-tartrate, at a net charge of +2", "ligand": {"name": "L-tartrate", "as_a_neutral_molecule": "C₄H₆O₆", "SMILES_without_its_movable_protons,_and_with_its_donors_numbered": "[O-:2]C(=[O:3])[C@H]([O-:1])[C@@H]([O-:6])C([O-:4])=[O:5]"}, "about": "An equilibrium in water at 25 °C and infinite dilution, of the sort that decides what wet etches, cleans and polishes dissolve and keep in solution. A complex here has one central atom, and is given in its lowest form found, with whatever number of bound waters that has. Ions and ligands are crossed to fill series, so many of these species would really precipitate, polymerise or react further, or form too slowly to be seen, and none of that is considered.", "series": ["Exchange of hydroxide, oxide or water for C₄H₆O₆, to give M(IV) with 1 × L-tartrate, at a net charge of +2", "Exchange of hydroxide, oxide or water for L, with a charge of 0, to give Ti(IV) with 1 × L, at a net charge of +2", "Exchange of hydroxide, oxide or water for C₄H₆O₆, to give Ti(IV) with n × L-tartrate, at a net charge of +2", "Exchange of hydroxide, oxide or water for C₄H₆O₆, to give Ti(IV) with 1 × L-tartrate, at a net charge of q"], "method": {"solvent": "There are two models of the water, both inside a continuum. The fuller one gives each solute 12 explicit outer waters, beyond any that are bound to its centre. The other has no outer waters. The continuum has no hydrogen bonds, and hydrates small or highly charged ions too weakly, so without outer waters a reaction that neutralises charge is often too favourable by many powers of ten.", "structures": "The learned potential OrbMol-v2, with a cheap continuum and corrections from DFT, searched the number of bound waters, the donors, the protons' places, the shape and the conformation. The lowest forms were then relaxed in B3LYP-D4 by PySCF, in C-PCM water with SMD's radii, with def2-SVP on H to F, def2-TZVP on heavier atoms (less the main groups' f functions), and diffuse functions on N, chalcogens and halogens. They were ranked by their free energy in ωB97M-V, the main method, less 8 kJ/mol for each bound water, which is our estimate of its gain from outer waters. The lowest was given outer waters, as were any close second and any likely form with one or two more bound waters, which may last only among outer ones. The lowest of those was then taken, by that method and the potential's vibrations, or by DFT's own where those were in doubt. It's used in every method. The model with no outer waters uses the form from which that cluster was begun, which needn't be its own lowest. Except under its clusters, a species is described below as it is with no outer waters.", "outer_waters": "The learned potential searched about 250 arrangements of the outer waters on that form, and B3LYP-D4 relaxed the whole of the likeliest cluster in which the solute keeps its protons and ligands. Its vibrations are from one-sided differences of DFT's forces, less the potential's estimate of their anharmonic error. A solute X has the chemical potential of X(H₂O)₁₂, less that of (H₂O)₁₂ at a twelfth of the liquid's concentration. One minimum so stands for the liquid's many arrangements. Bound waters may come off as it relaxes, which leaves more than 12 outer ones, and those further ones are subtracted at water's own chemical potential. The solute's conformation isn't searched again among the waters, so it may keep an inner hydrogen bond that they would really open. A free ligand, or an ion with only water's ligands, usually has the mean of two or three independent searches. Any CCSD(T) value with outer waters is ωB97M-V's, plus what CCSD(T) changes in the reaction without them, in which each proton is for this counted as H₃O⁺ less H₂O. There is none if a species has another form among the waters.", "free_energies": "All methods share the terms for nuclear motion: a rigid rotor with B3LYP-D4's unscaled harmonic vibrations, from differences of its forces, with Grimme's free-rotor entropy for modes under about 100 cm⁻¹. Small imaginary wavenumbers, which waters' nearly free turns often give, count as real. The terms include the spin's multiplicity and the symmetry number, which for a complex and its clusters is that of its donors on the nearest ideal polyhedron, halved if it's chiral and its ligand isn't. A linear complex has the whole molecule's, if that is larger. Other forms, conformers and orbital degeneracy aren't counted. Solutes are at 1 mol/L, and water is the pure liquid.", "stand_ins": "So it searched again, with a closed-shell element standing in for the centre, for the outer waters of [TiO(H₂O)₅]²⁺, and for the outer waters of [TiO(C₄H₆O₆)(H₂O)₄]²⁺. DFT relaxed both results with the real element, and the second was taken if it was clearly lower or a new form.", "energies": "Final energies are single points by PySCF, in the def2-TZVPD basis with density fitting, in SMD's continuum of water at 25 °C, with SMD18's radii for Br and I and at least 2 Å for each metal. Elements past Kr have def2's scalar-relativistic core potentials, and there is no other relativity, no spin–orbit coupling and no counterpoise correction. The second continuum is C-PCM, with 1.2 times the van der Waals radii (1.32 Å for H, and at least 2.4 Å for metals) and no surface tensions. The values in a vacuum are on the same structures. There most ions with two or more negative charges don't bind their last electrons, which only the basis holds in.", "water": "With outer waters, a water molecule's chemical potential is the step from (H₂O)₁₂ to (H₂O)₁₃, by the means of about 16 searches of each. Without them, it's that of one molecule in the continuum, at 55.34 mol/L.", "properties": "Charges, spins and Wiberg's bond orders are of ωB97M-V's orbitals in SMD, in intrinsic atomic orbitals that are built on the free atoms' Hartree–Fock orbitals. The frontier levels are that calculation's too, where the lowest empty one is often a diffuse state, and the dipole is about the centre of mass.", "tests": "Of 464 species that were searched again with twice the starts, 13 came out over 14 kJ/mol lower with outer waters, which is 2.5 powers of ten in a constant, and 13 as much higher. The largest fall was 25 kJ/mol. Of 925 searches of outer waters on ions that had several, 1 ended over 25 kJ/mol above their middle one, or the lower of two. Such a stray is left out, but wouldn't be noticed in a complex with a ligand, which nearly always has only one. In 189 reactions with no outer waters, ωB97M-V/def2-QZVPPD was 2.9 kJ/mol from the main method on average (4.2% of their free energies' mean size). In 189 reactions with no outer waters, ωB97M-V by Psi4 was 0.9 kJ/mol from the main method on average (1.3% of their free energies' mean size).", "runs": "The runs below include those on rival forms, whose warnings needn't apply to the forms that are used."}, "free_energy's_parts_kJ_per_mol": {"ωB97M-V energy in a vacuum": -103.3, "ωB97M-V SMD solvation": 87.5, "B3LYP-D4 nuclear motion, with spin and symmetry": 32.9, "total with no outer waters": 17.0, "ωB97M-V change to the model with outer waters": -21.3, "total with 12 outer waters": -4.3}, "second_search": {"about": "The species were searched again, with twice the starts and other random numbers, and their outer waters once more. The record's other values are the first search's.", "equation": "[TiO(H₂O)₅]²⁺ + C₄H₆O₆ ⇌ [Ti(C₄H₅O₆)(OH)(H₂O)₄]²⁺ + H₂O", "ωB97M-V's log₁₀ K of exchange": {"with 12 outer waters": 0.5, "with no outer waters": 0.1}}, "species": [{"species": "[TiO(H₂O)₅]²⁺", "spin": "singlet", "coordination_number": 6, "shape": "octahedral", "opposite_each_other": ["H₂O and H₂O", "H₂O and H₂O", "H₂O and O"], "bonds_to_the_centre": [{"donor": "O", "B3LYP-D4_lengths_Å": [1.616], "ωB97M-V_bond_orders": [2.12]}, {"donor": "H₂O", "B3LYP-D4_lengths_Å": [2.069, 2.074, 2.078, 2.078, 2.309], "ωB97M-V_bond_orders": [0.4, 0.4, 0.39, 0.39, 0.18]}], "ωB97M-V_charges_e": {"Ti": 1.46, "H₂O, on average": 0.22, "O": -0.54}, "most_positive_proton": {"on": "O", "ωB97M-V_charge_e": 0.457, "B3LYP-D4_bond_length_Å": 0.972}, "ωB97M-V_levels_eV": {"highest filled": -12.238, "lowest empty": -0.121}, "ωB97M-V_dipole_D": 10.23, "ωB97M-V_SMD_solvation_energy_kJ_per_mol": -983.9, "B3LYP-D4_zero_point_energy_kJ_per_mol": 331.2, "symmetry_number": 4, "searched": {"relaxations by the learned potential": 264, "constitutions ranked by DFT": 16, "forms that DFT began to relax": 6}, "other_forms": [{"form": "[Ti(OH)₂(H₂O)₄]²⁺", "spin": "singlet", "shape": "octahedral", "donors": {"H₂O": 4, "OH": 2}}, {"form": "[TiO(H₂O)₆]²⁺", "spin": "singlet", "shape": "pentagonal bipyramidal", "donors": {"O": 1, "H₂O": 6}}], "forms_compared_with_outer_waters": {"about": "Each is from its own search, and as DFT left it. Their free energies are by ωB97M-V and the learned potential's vibrations, and are unsure by about 10 kJ/mol. ", "forms": [{"form": "[TiO(H₂O)₅]²⁺", "spin": "singlet", "shape": "octahedral", "donors": {"H₂O": 5, "O": 1}, "free_energy_kJ_per_mol": 0}, {"form": "[Ti(OH)₂(H₂O)₄]²⁺", "spin": "singlet", "shape": "octahedral", "donors": {"H₂O": 4, "OH": 2}, "free_energy_kJ_per_mol": 2}, {"form": "[TiO(H₂O)₆]²⁺", "spin": "singlet", "shape": "pentagonal bipyramidal", "donors": {"H₂O": 6, "O": 1}, "free_energy_kJ_per_mol": 41}]}, "its_clusters_with_outer_waters": [{"hydrogen_bonds_given_to_the_outer_waters": 9, "hydrogen_bonds_taken_from_them": 2, "ωB97M-V_charge_on_them_e": 0.73, "B3LYP-D4_bonds_to_the_centre_Å": {"O": [1.625], "H₂O": [2.032, 2.038, 2.077, 2.08, 2.508]}, "ωB97M-V_chemical_potential_less_that_with_no_outer_waters_kJ_per_mol": -43.9}, {"hydrogen_bonds_given_to_the_outer_waters": 10, "hydrogen_bonds_taken_from_them": 2, "ωB97M-V_charge_on_them_e": 0.79, "B3LYP-D4_bonds_to_the_centre_Å": {"O": [1.629], "H₂O": [2.034, 2.04, 2.065, 2.065, 2.54]}, "ωB97M-V_chemical_potential_less_that_with_no_outer_waters_kJ_per_mol": -38.7}]}, {"species": "C₄H₆O₆", "spin": "singlet", "the_ligands'_movable_protons_are_on": {"carboxyl O": 2, "alcohol O": 2}, "most_positive_proton": {"on": "O", "ωB97M-V_charge_e": 0.438, "B3LYP-D4_bond_length_Å": 0.977}, "ωB97M-V_most_negative_donor's_charge_e": -0.63, "ωB97M-V_levels_eV": {"highest filled": -10.452, "lowest empty": 0.773}, "ωB97M-V_dipole_D": 5.71, "ωB97M-V_SMD_solvation_energy_kJ_per_mol": -78.4, "B3LYP-D4_zero_point_energy_kJ_per_mol": 299.2, "symmetry_number": 1, "searched": {"relaxations by the learned potential": 220, "constitutions ranked by DFT": 1, "forms that DFT began to relax": 5}, "its_clusters_with_outer_waters": [{"hydrogen_bonds_given_to_the_outer_waters": 3, "hydrogen_bonds_taken_from_them": 6, "ωB97M-V_charge_on_them_e": 0.05, "ωB97M-V_chemical_potential_less_that_with_no_outer_waters_kJ_per_mol": 4.9}, {"hydrogen_bonds_given_to_the_outer_waters": 4, "hydrogen_bonds_taken_from_them": 5, "ωB97M-V_charge_on_them_e": 0.13, "ωB97M-V_chemical_potential_less_that_with_no_outer_waters_kJ_per_mol": 5.6}, {"hydrogen_bonds_given_to_the_outer_waters": 3, "hydrogen_bonds_taken_from_them": 4, "ωB97M-V_charge_on_them_e": 0.14, "ωB97M-V_chemical_potential_less_that_with_no_outer_waters_kJ_per_mol": -3.9}]}, {"species": "[TiO(C₄H₆O₆)(H₂O)₄]²⁺", "spin": "singlet", "coordination_number": 6, "shape": "distorted octahedral", "opposite_each_other": ["H₂O and H₂O", "H₂O and H₂O", "O and carboxyl O of C₄H₆O₆"], "bonds_to_the_centre": [{"donor": "carboxyl O of C₄H₆O₆", "B3LYP-D4_lengths_Å": [2.424], "ωB97M-V_bond_orders": [0.14]}, {"donor": "O", "B3LYP-D4_lengths_Å": [1.611], "ωB97M-V_bond_orders": [2.12]}, {"donor": "H₂O", "B3LYP-D4_lengths_Å": [2.045, 2.055, 2.085, 2.09], "ωB97M-V_bond_orders": [0.43, 0.42, 0.38, 0.38]}], "ωB97M-V_charges_e": {"Ti": 1.45, "C₄H₆O₆": 0.29, "O": -0.54, "H₂O, on average": 0.2}, "the_ligands'_movable_protons_are_on": {"carboxyl O": 2, "alcohol O": 2}, "most_positive_proton": {"on": "O", "ωB97M-V_charge_e": 0.456, "B3LYP-D4_bond_length_Å": 0.973}, "ωB97M-V_levels_eV": {"highest filled": -10.805, "lowest empty": -0.037}, "ωB97M-V_dipole_D": 10.29, "ωB97M-V_SMD_solvation_energy_kJ_per_mol": -944.0, "B3LYP-D4_zero_point_energy_kJ_per_mol": 576.4, "symmetry_number": 4, "searched": {"relaxations by the learned potential": 264, "constitutions ranked by DFT": 32, "forms that DFT began to relax": 9}, "other_forms": [{"form": "[Ti(C₄H₅O₆)(OH)(H₂O)₃]²⁺", "spin": "singlet", "shape": "octahedral", "donors": {"carboxyl O of C₄H₅O₆": 1, "alcohol O of C₄H₅O₆": 1, "H₂O": 3, "OH": 1}, "the_ligands'_movable_protons_are_on": {"carboxyl O": 2, "alcohol O": 1}}, {"form": "[TiO(C₄H₆O₆)(H₂O)₃]²⁺", "spin": "singlet", "shape": "octahedral", "donors": {"carboxyl O of C₄H₆O₆": 1, "alcohol OH of C₄H₆O₆": 1, "H₂O": 3, "O": 1}, "the_ligands'_movable_protons_are_on": {"carboxyl O": 2, "alcohol O, bound to the centre": 1, "alcohol O": 1}}], "B3LYP-D4_harmonic_wavenumbers_cm⁻¹": "20i 27 51 62 73 90 106 116 124 128 144 146 158 165 180 192 213 215 240 248 254 279 295 300 308 321 337 346 378 392 416 447 460 470 530 545 586 613 637 644 654 673 679 688 753 816 880 892 894 959 1002 1038 1084 1139 1198 1202 1222 1260 1283 1302 1341 1368 1398 1431 1579 1580 1597 1636 1766 1791 3093 3104 3114 3250 3608 3706 3722 3726 3763 3764 3777 3781 3802 3805", "B3LYP-D4_atoms_Å": "Ti 0.000 0.000 0.000; O -0.190 2.191 -1.020; C -0.817 2.959 -1.727; O -0.173 3.693 -2.613; C -2.340 3.125 -1.646; O -2.855 2.593 -0.445; C -3.023 2.463 -2.854; O -2.652 1.099 -2.978; C -4.546 2.605 -2.694; O -5.093 3.686 -2.658; O -5.223 1.472 -2.598; H -2.562 4.202 -1.706; H -2.741 3.022 -3.759; O 0.217 -1.452 0.665; O 0.877 1.185 1.475; O 1.796 0.114 -1.063; O -1.832 0.497 0.761; O -0.943 -0.546 -1.743; H -0.742 4.325 -3.092; H -2.855 3.279 0.241; H -2.570 0.866 -3.917; H -4.602 0.714 -2.645; H 1.567 0.816 2.051; H 1.116 2.110 1.289; H 2.246 -0.697 -1.356; H 1.909 0.781 -1.762; H -2.296 1.251 0.290; H -2.483 -0.193 0.969; H -1.581 0.093 -2.163; H -1.329 -1.436 -1.803", "forms_compared_with_outer_waters": {"about": "Each is from its own search, and as DFT left it. Their free energies are by ωB97M-V and the learned potential's vibrations, and are unsure by about 10 kJ/mol. ", "forms": [{"form": "[TiO(C₄H₆O₆)(H₂O)₄]²⁺", "spin": "singlet", "shape": "octahedral", "donors": {"carboxyl O of C₄H₆O₆": 1, "O": 1, "H₂O": 4}, "the_ligands'_movable_protons_are_on": {"carboxyl O": 2, "alcohol O": 2}, "free_energy_kJ_per_mol": 0}, {"form": "[Ti(C₄H₅O₆)(OH)(H₂O)₃]²⁺", "spin": "singlet", "shape": "octahedral", "donors": {"carboxyl O of C₄H₅O₆": 1, "alcohol O of C₄H₅O₆": 1, "H₂O": 3, "OH": 1}, "the_ligands'_movable_protons_are_on": {"carboxyl O": 2, "alcohol O": 1}, "free_energy_kJ_per_mol": 1}]}, "its_clusters_with_outer_waters": [{"hydrogen_bonds_given_to_the_outer_waters": 8, "hydrogen_bonds_taken_from_them": 4, "ωB97M-V_charge_on_them_e": 0.67, "B3LYP-D4_bonds_to_the_centre_Å": {"carboxyl O of C₄H₆O₆": [2.323], "O": [1.634], "H₂O": [2.047, 2.05, 2.053, 2.076]}, "ωB97M-V_chemical_potential_less_that_with_no_outer_waters_kJ_per_mol": -69.5}], "the_first_cluster's_B3LYP-D4_atoms_Å": "Ti 0.000 0.000 0.000; O -0.335 2.021 -1.097; C -0.893 2.696 -1.954; O -0.195 3.336 -2.846; C -2.420 2.801 -2.022; O -3.014 2.284 -0.847; C -2.939 2.041 -3.258; O -2.560 0.684 -3.244; C -4.468 2.138 -3.320; O -5.071 3.197 -3.326; O -5.099 0.983 -3.380; H -2.677 3.863 -2.147; H -2.557 2.544 -4.160; O 0.219 -1.441 0.739; O 1.168 1.124 1.249; O 1.569 -0.051 -1.322; O -1.713 0.652 0.919; O -1.230 -0.767 -1.486; H -0.707 3.967 -3.521; H -3.351 3.018 -0.311; H -1.977 0.456 -4.034; H -4.419 0.269 -3.367; H 1.943 0.585 1.598; H 1.556 1.983 0.896; H 2.337 -0.640 -1.079; H 1.922 0.793 -1.717; H -2.220 1.256 0.318; H -2.337 -0.079 1.232; H -1.771 -0.151 -2.052; H -1.825 -1.530 -1.209; O 2.245 3.318 0.253; H 2.450 3.038 -0.669; H 3.101 3.524 0.658; O -0.955 -0.090 -5.164; H -0.337 0.599 -5.456; H -0.400 -0.742 -4.672; O 1.167 -3.485 -0.923; H 0.985 -3.141 -1.817; H 0.792 -2.800 -0.324; O 0.414 -1.872 -3.466; H 1.257 -1.413 -3.322; H -0.157 -1.515 -2.749; O -3.745 5.613 -3.784; H -4.240 6.097 -4.463; H -4.255 4.787 -3.627; O -1.262 4.893 -4.487; H -2.197 5.164 -4.262; H -1.314 4.474 -5.361; O 2.426 2.290 -2.319; H 1.660 2.728 -2.739; H 3.162 2.358 -2.947; O -3.196 -1.368 1.650; H -3.128 -1.946 0.852; H -4.141 -1.184 1.760; O 3.389 -1.796 -0.476; H 4.225 -1.960 -0.940; H 2.827 -2.589 -0.629; O -2.745 -2.758 -0.679; H -3.512 -2.947 -1.241; H -2.217 -3.604 -0.636; O 3.158 -0.457 1.979; H 3.995 -0.018 2.195; H 3.335 -0.968 1.157; O -1.175 -4.942 -0.506; H -1.320 -5.609 -1.194; H -0.287 -4.557 -0.699"}], "run_times": ["a search by a learned potential (OrbMol-v2, with a cheap continuum), with single points by B3LYP-D4 in C-PCM water in PySCF, 2 runs (3 to 20 atoms): 18 to 161 s each on 8 vCPUs (AMD EPYC, Intel Xeon).", "relaxation of the likeliest forms by B3LYP-D4 in C-PCM water, in PySCF, 6 runs (16 to 20 atoms): 200 to 724 s each on 8 vCPUs (AMD EPYC, Intel Xeon).", "a search by a learned potential (OrbMol-v2, with a cheap continuum), with single points and forces by B3LYP-D4 in C-PCM water in PySCF (20 atoms): 174 s on 8 vCPUs (Intel Xeon).", "relaxation of the likeliest forms by B3LYP-D4 in C-PCM water, in PySCF (3 atoms): 17 s on 4 vCPUs (AMD EPYC).", "vibrations by B3LYP-D4 in C-PCM water, in PySCF (3 atoms): 5 s on 4 vCPUs (AMD EPYC).", "def2-TZVPD single points in PySCF, in four functionals in SMD water, and in ωB97M-V also in C-PCM and a vacuum, 19 runs (3 to 20 atoms): 11 to 858 s each on 4 vCPUs (AMD EPYC).", "vibrations by B3LYP-D4 in C-PCM water, in PySCF, 13 runs (16 to 30 atoms): 147 to 2,330 s each on 16 vCPUs (AMD EPYC, Intel Xeon).", "a search for forms with more bound waters by a learned potential (OrbMol-v2, with a cheap continuum), with single points by B3LYP-D4 in C-PCM water in PySCF, 4 runs (20 to 33 atoms): 45 to 192 s each on 8 vCPUs (AMD EPYC).", "a search of outer waters by a learned potential (OrbMol-v2, with a cheap continuum), 15 runs (52 to 66 atoms): 627 to 1,847 s each on 32 vCPUs (AMD EPYC, Intel Xeon).", "relaxation with outer waters by B3LYP-D4 in C-PCM water, in PySCF, 20 runs (52 to 56 atoms): 500 to 1,693 s each on 16 vCPUs (AMD EPYC, Intel Xeon).", "a search of outer waters by a learned potential (OrbMol-v2, with a cheap continuum), with a closed-shell stand-in for the centre, 11 runs (53 to 66 atoms): 1,217 to 2,327 s each on 32 vCPUs (AMD EPYC, Intel Xeon).", "def2-TZVPD single points in PySCF, in three functionals in SMD water, 12 runs (52 to 56 atoms): 994 to 1,744 s each on 16 vCPUs (AMD EPYC, Intel Xeon).", "vibrations with outer waters by B3LYP-D4 in C-PCM water, in PySCF, 22 runs (52 to 66 atoms): 1,365 to 5,852 s each on 32 vCPUs (AMD EPYC, Intel Xeon).", "a search by a learned potential (OrbMol-v2, with a cheap continuum), with single points by B3LYP-D4 in C-PCM water in PySCF, 2 runs (16 to 20 atoms): 185 to 230 s each on 16 vCPUs (AMD EPYC).", "a search by a learned potential (OrbMol-v2, with a cheap continuum), with single points and forces by B3LYP-D4 in C-PCM water in PySCF, 4 runs (16 to 33 atoms): 217 to 2,658 s each on 16 vCPUs (AMD EPYC, Intel Xeon).", "relaxation of the likeliest forms by B3LYP-D4 in C-PCM water, in PySCF, 2 runs (30 to 33 atoms): 1,302 to 1,634 s each on 16 vCPUs (AMD EPYC).", "def2-TZVPD single points in PySCF, in four functionals in SMD water, and in ωB97M-V also in C-PCM and a vacuum, 8 runs (27 to 30 atoms): 983 to 1,310 s each on 8 vCPUs (AMD EPYC).", "relaxation with outer waters by B3LYP-D4 in C-PCM water, in PySCF, 6 runs (63 to 66 atoms): 1,200 to 2,147 s each on 32 vCPUs (AMD EPYC, Intel Xeon).", "def2-TZVPD single points in PySCF, in three functionals in SMD water, 3 runs (63 to 66 atoms): 1,182 to 1,636 s each on 32 vCPUs (AMD EPYC)."]}